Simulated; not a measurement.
{"formula": "Sb16Se3", "space_group": "R-3m", "property": "surface energy and work function", "of": {"face": "(1 0 -1 19)", "termination": "Sb16Se3, with Sb16Se3 at 3.09 Å beneath it as cut"}, "method": {"name": "r²SCAN+rVV10 on a slab", "program": "dft", "known_error": "In our r²SCAN tests, work functions were 0.2 eV too low on average and up to 0.7 (37 faces of 16 crystals), and five elements' mean surface energies within 21% of measurement; compounds' are untested."}, "notes": ["The surface stress is rough: in our test on one face of a metal, it went from 0.8 to 1.9 N/m with the mesh and the thickness.", "Layers, chains or molecules can stay where the learned potential left them, with forces under the limit, so the outer atoms' moves are unsure.", "The slab is bare and stoichiometric. A learned potential (PET-OMat) chose its cut and starting positions, from which r²SCAN+rVV10 relaxed it, with its middle held. A reconstruction may have been missed, and no other thickness was tried.", "The values leave out spin–orbit coupling."], "caution": "The crystal's structure or ground state is in some doubt; see the notes after the results.", "structure": {"cell": {"a": 4.266, "c": 107.559}, "sites": [["Sb", "6c", 0, 0, 0.0515], ["Sb", "6c", 0, 0, 0.1021], ["Sb", "6c", 0, 0, 0.1595], ["Sb", "6c", 0, 0, 0.2096], ["Sb", "6c", 0, 0, 0.2675], ["Sb", "6c", 0, 0, 0.3173], ["Sb", "6c", 0, 0, 0.4211], ["Sb", "6c", 0, 0, 0.4713], ["Se", "3a", 0, 0, 0], ["Se", "6c", 0, 0, 0.3628]], "relaxed_in": "r²SCAN+rVV10", "starting_structure": "a guess, made by putting other elements into another crystal's structure, and relaxing or resizing it with learned potentials", "slab": {"atoms": 76, "thickness_A": 12.4, "surface_cell": {"a": 4.27, "b": 42.87, "gamma": 92.9}}}, "values": {"surface_energy_J_per_m2": 0.48, "work_function_eV": 4.32, "tensile_surface_stress_averaged_over_directions_N_per_m": -0.1, "outer_atoms_move_out_from_slab_middle_A": {"Se": {"least": -0.37, "greatest": -0.12}, "Sb": {"least": -0.47, "greatest": -0.01}}}, "ground_state": {"method": "r²SCAN+rVV10", "program": "dft", "energy_above_hull_meV_per_atom": 13, "magnetic_order": "none"}, "notes_on_the_results": {"notes": ["The cut breaks 3.8 Sb–Sb (2.90 Å) and 2.2 Sb–Se (2.85 to 3.01 Å) bonds per nm², besides 3.3 Sb–Sb (3.38 to 3.42 Å) and 1.1 Sb–Se (3.41 Å) contacts, for the two new faces together.", "The remaining notes are on the crystal's structure and ground state.", "The ground state's bands, in r²SCAN+rVV10, touch or overlap only slightly, and that functional can close a real gap."]}, "run_times": {"this_property": ["The learned potential PET-OMat, first guess at the structure, which DFT may not use (19 atoms): 7 s on 4 vCPUs (AMD EPYC).", "The learned potential PET-OMat, screening and relaxations of candidate slabs, 4 runs: from 78 s (at most 112 atoms, 1 face) to 5.5 min (at most 112 atoms, 14 faces) on 16 vCPUs, summing to 12 min.", "r²SCAN+rVV10 relaxation in a fixed cell, 4 runs (cell with vacuum): from 34 s (19 atoms, 81 k-points, 6 steps) to 6.5 min (57 atoms, 9 k-points, 15 steps) on 16 vCPUs (AMD EPYC), summing to 12 min.", "r²SCAN+rVV10 single point, 7 runs: from 18 s (19 atoms, 169 k-points, cell with vacuum) to 3.6 min (76 atoms, 26 k-points, cell with vacuum) on 16 vCPUs (AMD EPYC), summing to 14 min.", "Together these used 10 vCPU-hours.", "These runs were for 4 cuts of its faces together."]}}